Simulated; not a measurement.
{"formula": "LaPtAg", "space_group": "Cmcm", "property": "Bader charges", "method": {"name": "r²SCAN, with Bader's analysis of the density", "program": "our DFT code", "known_error": "In our tests on over 100 crystals, our DFT code's and VASP's mean charges of an element differed by 0.01 e in the median, and by about 0.3 e at most, in perchlorates, where our DFT code's match a calculation with all the electrons."}, "notes": ["A Bader charge is not an oxidation state: in a salt it's usually smaller, and in an alloy it also counts how the atoms share the space.", "Our own script averages the atoms' charges, and gives any maximum of the density on a bond between two like atoms of a non-metal or metalloid to those atoms.", "Electrons between the atoms, as in an electride, count as an atom's unless the density has a maximum there.", "The values leave out spin–orbit coupling."], "caution": "The crystal's structure or ground state is in some doubt; see the notes after the results.", "values": {"mean_charges_e": {"La": 1.58, "Pt": -1.17, "Ag": -0.4}, "mean_basin_volumes_Å3": {"La": 21.0, "Pt": 24.8, "Ag": 24.5}}, "structure": {"cell": {"a": 3.859, "b": 17.685, "c": 4.121}, "sites": [["La", "4c", 0, 0.1047, 0.25], ["Pt", "4c", 0, 0.4454, 0.25], ["Ag", "4c", 0, 0.2844, 0.25]], "relaxed_in": "r²SCAN", "starting_structure": "a calculated one from the Alexandria database"}, "ground_state": {"method": "r²SCAN", "program": "our DFT code", "energy_above_hull_meV_per_atom": 42, "magnetic_order": "none"}, "notes_on_the_results": {"notes": ["The remaining notes are on the crystal's structure and ground state.", "The crystal lies 42 meV per atom above another structure of this formula, one built by analogy with a form of LaPtGa, in space group Pnma."]}, "run_times": {"this_property": ["Our DFT code, r²SCAN single point with Bader charges (6 atoms, 640 k-points): 25 s on 4 vCPUs (AMD EPYC)."]}}